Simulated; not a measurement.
{"formula": "LaMgPH2", "space_group": "P4mm", "property": "refractive index and optical absorption", "method": {"name": "r²SCAN by independent particles, moved to HSE06's gap, without excitons, local fields, phonons or spin–orbit coupling", "program": "dft", "known_error": "In our tests on 54 crystals with direct gaps over 1.2 eV, it missed the refractive index measured below the gap by 3% on average, while Abbe numbers were about a quarter too high, and absorption near the edge was often only half the measured."}, "notes": ["r²SCAN misplaces the f levels of La, so the transitions from or to them are unreliable.", "The onsets share the error of HSE06's gap. In our tests on 150 semiconductors to which it gave 1 to 4 eV, HSE06 missed the measured gap by 0.3 eV on average, and was up to about 1 eV too narrow in ionic ones.", "The remaining notes are on the crystal's structure and ground state.", "The gap in r²SCAN is typically 20 to 30% too narrow, by our tests."], "caution": "Some of these results are doubtful; see the notes after them.", "values": {"refractive_index_at_long_wavelengths": 2.77, "electronic_permittivity": 7.65, "refractive_index_at_589_nm": 3.31, "refractive_index_at_589_nm_by_polarisation": {"across c": 3.55, "along c": 2.79}, "birefringence_at_long_wavelengths": 0.403, "birefringence_at_589_nm": 0.76, "abbe_number": null, "onset_of_direct_absorption_at_1_per_μm_eV": 1.91, "onset_above_band_gap_eV": 0.22, "onset_of_direct_absorption_at_10_per_μm_eV": 2.34, "direct_absorption_at_589_nm_per_μm": 5.1, "efficiency_of_an_ideal_solar_cell_0.5_μm_thick_by_direct_absorption_percent": 21.1}, "structure": {"cell": {"a": 4.027, "c": 5.356}, "sites": [["La", "1a", 0, 0, 0], ["Mg", "1b", 0.5, 0.5, 0.3844], ["P", "1b", 0.5, 0.5, 0.8561], ["H", "2c", 0.5, 0, 0.3025]], "relaxed_in": "r²SCAN", "starting_structure": "a calculated one from the Alexandria database"}, "ground_state": {"method": "r²SCAN", "program": "dft", "energy_above_hull_meV_per_atom": 74, "magnetic_order": "none"}, "notes_on_the_results": {"notes": ["Every transition is moved up by 0.30 eV, which makes the least direct gap 1.90 eV, as in HSE06. The band gap in HSE06 is 1.69 eV, and without phonons nothing is absorbed between the two.", "The transition across r²SCAN's least direct gap, at Z, is allowed: its Kane energy 2|p|²/m is 3.28 eV, as a mean over polarisations (4.9 across c and 0.00 along c). That is summed over the 2 transitions within about 0.03 eV of the lowest.", "Some polarisation reaches 1 per μm at 1.90 eV, and at 2.41 eV all of them do, a spread of 0.52 eV. By axis, it is first reached at 1.90 eV across c and 2.41 eV along c.", "Up to 9 eV, the mean ε₂, smoothed by 0.1 eV, has peaks of 12 at 4.2 eV and 8.4 at 5.4 eV.", "Light of 589 nm lies above the direct gap, so the index there is the real part of a complex one, which we haven't tested and which can change fast with the wavelength. The mean index rises by 0.0305 from 656 to 486 nm, for an Abbe number of 75.8, which doesn't count, since the crystal absorbs at or near those wavelengths.", "Sunlight (AM1.5G) offers 22.8 mA/cm² above the band gap of 1.69 eV, of which a film 500 nm thick on a mirror, with no reflection at its front, absorbs 16.6 by direct transitions. With only the radiative loss of a perfect absorber with that gap, a film's efficiency would be 21.1%.", "Spin–orbit coupling, which is left out, narrows the band gap by 0.07 eV, and may move the onsets by as much."]}, "run_times": {"this_property": ["HSE06 single point with band energies (5 atoms, 245 k-points, bands at 6 k-points): 15 s on 16 vCPUs (Intel Xeon).", "r²SCAN single point with independent-particle optics (5 atoms, 192 k-points, 48-point k-mesh for the optics, 45 bands, k·p interpolation between the k-points): 13 s on 4 vCPUs (Intel Xeon).", "r²SCAN single point with independent-particle optics (5 atoms, 192 k-points, 1 k-point for the optics, 21 empty bands): 5 s on 4 vCPUs (Intel Xeon).", "Together these used 5.2 vCPU-minutes."]}}